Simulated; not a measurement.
{"formula": "Au5Zn2In", "space_group": "Cmmm", "property": "plasma frequency and Fermi velocity", "method": {"name": "r²SCAN", "program": "The DFT code and BoltzTraP2 26.3.1", "known_error": "In our tests on 28 metals, its plasma frequencies missed the measured ones by 13% in the median and were mostly too high, most of all in the magnets Fe and FeSn, at 1.7 and 2.6 times the measured."}, "notes": ["BoltzTraP2 interpolated the bands from 2329 irreducible k-points. The sums over the Fermi surface are at 300 K, without spin–orbit coupling. The plasma frequency is Drude's, unscreened. All electrons are taken to have one mean free path λ, which isn't calculated. Correlations that make electrons heavier are left out."], "structure": {"cell": {"a": 7.362, "b": 8.545, "c": 8.754}, "sites": [["Au", "4g", 0.3, 0, 0], ["Au", "4h", 0.303, 0, 0.5], ["Au", "4k", 0, 0, 0.2266], ["Au", "8m", 0.25, 0.25, 0.2349], ["Zn", "4i", 0, 0.2201, 0], ["Zn", "4l", 0, 0.5, 0.2462], ["In", "4j", 0, 0.207, 0.5]], "relaxed_in": "r²SCAN", "starting_structure": "a calculated one from the Alexandria database"}, "values": {"plasma_frequency_eV": 6.64, "rms_fermi_velocity_1e5_m_per_s": 11.0, "resistivity_times_mean_free_path_1e-16_ohm_m2": 13.0, "lowest_plasma_frequency_eV": 6.42, "highest_plasma_frequency_eV": 6.78, "resistivity_times_mean_free_path_along_best_axis_1e-16_ohm_m2": 12.1, "resistivity_times_mean_free_path_along_worst_axis_1e-16_ohm_m2": 13.8}, "ground_state": {"method": "r²SCAN", "program": "dft", "energy_above_hull_meV_per_atom": 34, "magnetic_order": "none"}, "notes_on_the_results": {"notes": ["The plasma frequency is 6.78 eV along b, 6.72 along c and 6.42 along a, with a root mean square of 6.64. On their own k-mesh, these sums have 0.24 states per eV and atom at the Fermi level.", "The resistivity times λ is 12.1 × 10⁻¹⁶ Ω m² along b, 13.4 along c and 13.8 along a, with a harmonic mean of 13.0."]}, "run_times": {"this_property": ["r²SCAN single point with band energies, 12 runs (16 atoms, 192 k-points): from 16 s (bands at 55 k-points) to 80 s (bands at 777 k-points) on 16 vCPUs, summing to 10 min.", "BoltzTraP2, band interpolation and Boltzmann transport, 5 runs (16 atoms): from 7 s (6 bands, 55 irreducible k-points) to 36 s (7 bands, 2,329 irreducible k-points) on 4 vCPUs (AMD EPYC), summing to 75 s.", "Together these used 2.8 vCPU-hours."]}}